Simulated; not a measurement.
{"formula": "TbSb", "space_group": "Fm-3m", "property": "surface energy and work function", "of": {"face": "(1 1 0)", "termination": "half a plane of TbSb, with TbSb at 2.19 Å beneath it as cut"}, "method": {"name": "r²SCAN+rVV10 on a slab", "program": "our DFT code", "known_error": "In our r²SCAN tests, work functions were 0.2 eV too low on average and up to 0.7 (37 faces of 16 crystals), and five elements' mean surface energies within 21% of measurement; compounds' are untested."}, "notes": ["The surface stress is rough: in our test on one face of a metal, it went from 0.8 to 1.9 N/m with the mesh and the thickness.", "The cut leaves half of one plane on each side, and a face that ends in a whole plane can have very different values.", "The cut breaks 14.8 Tb–Sb (3.09 Å) bonds per nm², for the two new faces together.", "The slab is bare and stoichiometric. A learned potential (PET-OMat) chose its cut and starting positions, from which r²SCAN+rVV10 relaxed it. A reconstruction may have been missed, and no other thickness was tried.", "The values leave out spin–orbit coupling.", "The remaining notes are on the crystal's structure and ground state.", "Tb is calculated as trivalent, with its 4f electrons held in the core, so their moment and levels are left out. Its PAW file is pslibrary's, regenerated with an added f projector that was set by agreement with VASP.", "The ground state's values with spin–orbit coupling are our DFT code's without it, plus the changes that VASP finds in r²SCAN, since our DFT code can't add it with our PAW files that hold 4f electrons in the core."], "values": {"surface_energy_J_per_m2": 1.13, "work_function_eV": 4.19, "tensile_surface_stress_averaged_over_directions_N_per_m": 0.6, "outer_atoms_move_out_from_slab_middle_A": {"Tb": -0.27, "Sb": 0.06}}, "structure": {"cell": {"a": 6.185}, "sites": [["Tb", "4a", 0, 0, 0], ["Sb", "4b", 0.5, 0.5, 0.5]], "relaxed_in": "r²SCAN+rVV10", "starting_structure": "a measured one from the Crystallography Open Database", "slab": {"atoms": 28, "thickness_A": 15.3, "surface_cell": {"a": 6.18, "b": 8.75, "gamma": 90.0}}}, "ground_state": {"method": "r²SCAN+rVV10", "program": "our DFT code", "energy_above_hull_meV_per_atom": 0, "magnetic_order_without_4f_moments": "none"}, "notes_on_the_results": {"notes": ["Another cut of this face gives 1.34 J/m²."]}, "run_times": {"this_property": ["The learned potential PET-OMat, first guess at the structure, which DFT may not use (2 atoms): 9 s on 4 vCPUs (AMD EPYC).", "The learned potential PET-OMat, screening and relaxations of candidate slabs, 3 runs (at most 112 atoms): from 18 s (1 face) to 33 s (8 faces) on 16 vCPUs, summing to 69 s.", "Our DFT code, r²SCAN+rVV10 relaxation in a fixed cell, 5 runs (cell with vacuum): from 10 s (10 atoms, 81 k-points, 4 steps) to 47 s (28 atoms, 30 k-points, 4 steps) on 16 vCPUs (AMD EPYC), summing to 2.1 min.", "Our DFT code, r²SCAN+rVV10 single point, 5 runs: from 27 s (2 atoms, 3,549 k-points) to 76 s (4 atoms, 1,976 k-points) on 4 vCPUs (AMD EPYC), summing to 4.0 min.", "Our DFT code, r²SCAN+rVV10 single point, 4 runs (cell with vacuum): from 18 s (14 atoms, 117 k-points) to 48 s (16 atoms, 104 k-points) on 16 vCPUs (AMD EPYC), summing to 2.3 min.", "Together these used 1.8 vCPU-hours.", "These runs were for 5 cuts of its faces together."]}}